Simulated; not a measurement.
{"formula": "C7H5N3O2", "space_group": "P-1", "property": "band gap under pressure", "method": {"name": "r²SCAN+rVV10, from cells of slightly less and more volume with the shape and atoms relaxed, at 0 K", "program": "dft", "known_error": "In our tests of r²SCAN on nine mostly stiff crystals without moments, the gap's dE/d ln V was on average 1.0 eV from the measured one and its dE/dP 7 meV per GPa, though a soft crystal's error per GPa can be many times that."}, "notes": ["Its molecules, chains or layers are only weakly bound to one another, so the modulus, and any slope per GPa, is rough.", "The remaining notes are on the crystal's structure and ground state.", "In a crystal of molecules, the gap in r²SCAN+rVV10 was typically 35 to 45% narrower than by G₀W₀ in our tests."], "values": {"gap_slope_with_pressure_meV_per_GPa": -158, "gap_slope_with_log_volume_eV": 1.97, "least_direct_gap_slope_with_log_volume_eV": 1.97, "hydrostatic_bulk_modulus_GPa": 12.5}, "structure": {"cell": {"a": 3.624, "b": 6.349, "c": 15.094, "alpha": 80.64, "beta": 83.38, "gamma": 83.84}, "sites": [["C", "2i", 0.1135, 0.4406, 0.2839], ["C", "2i", 0.1814, 0.5336, 0.1946], ["C", "2i", 0.18, 0.547, 0.353], ["C", "2i", 0.3169, 0.7356, 0.1744], ["C", "2i", 0.3163, 0.7484, 0.3322], ["C", "2i", 0.3856, 0.8441, 0.2428], ["C", "2i", 0.3944, 0.8624, 0.4048], ["H", "2i", 0.005, 0.2849, 0.2996], ["H", "2i", 0.1283, 0.4503, 0.1409], ["H", "2i", 0.1283, 0.4743, 0.4227], ["H", "2i", 0.3565, 0.8547, 0.5334], ["H", "2i", 0.4938, 0.9998, 0.2268], ["O", "2i", 0.284, 0.7718, 0.4868], ["O", "2i", 0.4474, 0.9706, 0.6109], ["N", "2i", 0.2169, 0.7065, 0.9607], ["N", "2i", 0.2956, 0.7605, 0.0234], ["N", "2i", 0.397, 0.8388, 0.0847]], "relaxed_in": "r²SCAN+rVV10", "starting_structure": "a measured one from the Crystallography Open Database"}, "ground_state": {"method": "r²SCAN+rVV10", "program": "dft", "energy_above_hull_meV_per_atom": 315, "band_gap_eV": 2.75, "magnetic_order": "none"}, "notes_on_the_results": {"notes": ["With 2% less and more volume (steps of 0.02 in ln V), and the shape and atoms relaxed, the pressure changes by +0.27 and −0.23 GPa, which is a bulk modulus of 12.5 GPa. Each 1% of volume changes a by 0.39%, b by 0.54% and c by 0.04%, and the angles too.", "The r²SCAN+rVV10 gap changes by −40 meV when squeezed and by +39 meV when stretched, so dE/d ln V is 1.97 eV and dE/dP is −157.9 meV per GPa.", "The gap stays direct, so the least direct gap has nearly the same slope.", "The remaining notes are on the crystal's structure and ground state.", "Its volume ends 7% smaller than in the measured structure from which it began. The calculation leaves out thermal and zero-point expansion."]}, "run_times": {"this_property": ["r²SCAN+rVV10 relaxation in a fixed cell, 11 runs (34 atoms, 120 k-points): from 18 s (1 step) to 90 s (9 steps) on 16 vCPUs, summing to 6.8 min.", "r²SCAN+rVV10 single point with band energies, 3 runs (34 atoms, 30 k-points): from 5 s to 13 s (both of those: bands at 53 k-points) on 16 vCPUs, summing to 24 s.", "Together these used 1.9 vCPU-hours."]}}